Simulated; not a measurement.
{"formula": "Ba3InGa3", "space_group": "C2/m", "property": "plasma frequency and Fermi velocity", "method": {"name": "r²SCAN", "program": "The DFT code and BoltzTraP2 26.3.1", "known_error": "In our tests on 28 metals, its plasma frequencies missed the measured ones by 13% in the median and were mostly too high, most of all in the magnets Fe and FeSn, at 1.7 and 2.6 times the measured."}, "notes": ["BoltzTraP2 interpolated the bands from 908 irreducible k-points. The sums over the Fermi surface are at 300 K, without spin–orbit coupling. The plasma frequency is Drude's, unscreened. All electrons are taken to have one mean free path λ, which isn't calculated. Correlations that make electrons heavier are left out.", "These are the figures of the magnetic order that is given, and can change much with that order."], "caution": "The crystal's structure or ground state is in some doubt; see the notes after the results.", "values": {"plasma_frequency_eV": 1.52, "rms_fermi_velocity_1e5_m_per_s": 2.25, "resistivity_times_mean_free_path_1e-16_ohm_m2": 52.9, "lowest_plasma_frequency_eV": 1.42, "highest_plasma_frequency_eV": 1.58, "resistivity_times_mean_free_path_along_best_axis_1e-16_ohm_m2": 48.7, "resistivity_times_mean_free_path_along_worst_axis_1e-16_ohm_m2": 60.5, "spin_polarisation_of_current_percent": 5}, "structure": {"cell": {"a": 11.68, "b": 5.193, "c": 15.912, "beta": 108.83}, "sites": [["Ba", "4i", 0.0169, 0, 0.2658], ["Ba", "4i", 0.1909, 0, 0.5738], ["Ba", "4i", 0.3459, 0, 0.8832], ["In", "4i", 0.3429, 0, 0.104], ["Ga", "4i", 0.0969, 0, 0.9698], ["Ga", "4i", 0.3229, 0, 0.2785], ["Ga", "4i", 0.4955, 0, 0.5775]], "relaxed_in": "r²SCAN", "starting_structure": "a calculated one from the Alexandria database"}, "ground_state": {"method": "r²SCAN", "program": "dft", "energy_above_hull_meV_per_atom": 54, "magnetic_order": "ferromagnetic", "kind_of_order_is_decided_in_this_method": false}, "notes_on_the_results": {"notes": ["The plasma frequency is 1.58 eV at 2° from [10−1], 1.56 along b and 1.42 at 16° from [101], with a root mean square of 1.52.", "The resistivity times λ is 48.7 × 10⁻¹⁶ Ω m² at 13° from [10−1], 50.8 along b and 60.5 at 6° from [101], with a harmonic mean of 52.9.", "The mean plasma frequency is 1.10 eV for the majority spin and 1.05 eV for the minority spin, which add in squares. In these sums the two spins have 0.29 and 0.28 states per eV and atom, with root-mean-square velocities of 2.30 and 2.21 × 10⁵ m/s. With one relaxation time, the current's spin polarisation is 5%, in favour of the majority spin.", "The remaining notes are on the crystal's structure and ground state.", "The magnetic order is undecided, since a rougher run with opposed spins, which are slight within the atomic spheres, ended near or below parallel spins and wasn't followed up. DFT often gives a metal weak moments that the real one lacks, so this one's may not be real."]}, "run_times": {"this_property": ["r²SCAN single point with band energies, 7 runs (14 atoms, 225 k-points, spin-polarised): from 54 s (bands at 50 k-points) to 2.7 min (bands at 908 k-points) on 16 vCPUs (AMD EPYC), summing to 13 min.", "BoltzTraP2, band interpolation and Boltzmann transport, 4 runs (14 atoms): from 3 s (14 bands, 50 irreducible k-points) to 5 s (16 bands, 908 irreducible k-points) on 4 vCPUs (AMD EPYC), summing to 16 s.", "Together these used 3.5 vCPU-hours."]}}